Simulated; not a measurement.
{"formula": "U2Mn3Si5", "space_group": "P4/mnc", "property": "magnetic ground state among collinear orders", "method": {"name": "r²SCAN", "program": "dft", "known_error": "On compounds of Ce, Yb and the actinides in our tests, it told rightly whether a magnet has a net moment or is an antiferromagnet in 29 of 41, and gave moments to 30 of 43 that have no magnetic order. Its competing phases and elements may have used any of our builds. Put on one zero, their energies agreed within 0.13 meV per atom in nine of ten, but about one magnetic run in fifty ended in another state."}, "notes": ["The moments are spins alone, and a site's is that within a sphere whose radius is about 0.4 of its atom's shortest bond.", "A label such as Mn1 counts that element's sites, in the structure's order.", "The values with spin–orbit coupling rest on a further run, with no atom moved and the spins started along c. All the others leave it out. A small change in an actinide's spin doesn't show that the coupling matters little.", "A partly filled 5f shell has several states in r²SCAN, and a calculation can end in one that is up to 0.1 eV per atom above the lowest, with another gap and another ranking of the magnetic orders. In our tests, r²SCAN's volumes for metals with moments on uranium ran from 4% too small to 7% too large.", "The moments on uranium are the spins alone, without the orbital moment, which opposes the spin and is usually as large or larger. The real moments on uranium, and their order, may be quite different, and in many such metals they vanish.", "Plain r²SCAN's moments in the antiferromagnetic metals that we tested were about right where the measured ones are large, but 1 to 2 μB too high where those are about 2 μB or less. Plain r²SCAN also gives moments, small or large, to many metals that have no magnetic order.", "DFT can miss strong correlation in the 5f bands of uranium, so the real states at the Fermi level may be quite different."], "caution": "Some of these results are doubtful; see the notes after them.", "structure": {"cell": {"a": 10.697, "c": 5.397}, "sites": [["U", "8h", 0.0701, 0.2357, 0], ["Mn", "4d", 0, 0.5, 0.25], ["Mn", "8h", 0.3581, 0.6263, 0], ["Si", "4e", 0, 0, 0.2494], ["Si", "8g", 0.1771, 0.6771, 0.25], ["Si", "8h", 0.1841, 0.4801, 0]], "relaxed_in": "r²SCAN", "starting_structure": "a calculated one from the Materials Project"}, "values": {"magnetic_order": "antiferromagnetic", "kind_of_order_is_decided_in_this_method": false, "net_moment_μB_per_formula_unit": 0.0, "site_moments_μB": {"U": [2.18, -2.18], "Mn1": [2.13, -2.13], "Mn2": [2.14, -2.14], "Si3": [0.05, -0.05]}, "with_spin_orbit": {"sizes_of_spin_moments_μB": {"U": 1.99, "Mn": 2.12}}, "without_it_on_the_same_k_points": {"sizes_of_spin_moments_μB": {"U": 2.18, "Mn": 2.14}}, "list_of_orders": [{"order": "the ground state's order (spins opposed in none of the Mn1–Mn1 pairs at 2.70 Å, all of the Mn2–Mn2 pairs at 2.83 Å, all of the Mn2–U pairs at 3.05 Å, all at 3.52 Å and none at 3.55 Å)", "energy_meV_per_magnetic_atom": -8.7}, {"order": "spins opposed in none of the Mn1–Mn1 pairs at 2.70 Å, half of the Mn2–Mn2 pairs at 2.83 Å, all of the Mn2–U pairs at 3.05 Å, all at 3.52 Å and half at 3.55 Å", "energy_meV_per_magnetic_atom": -8.2}, {"order": "spins opposed in none of the Mn1–Mn1 pairs at 2.70 Å, 1/4 of the Mn2–Mn2 pairs at 2.83 Å, all of the Mn2–U pairs at 3.05 Å, half at 3.52 Å and 3/4 at 3.55 Å", "energy_meV_per_magnetic_atom": -6.9}, {"order": "spins opposed in none of the Mn1–Mn1 pairs at 2.70 Å, none of the Mn2–Mn2 pairs at 2.83 Å, all of the Mn2–U pairs at 3.05 Å, all at 3.52 Å and all at 3.55 Å", "energy_meV_per_magnetic_atom": 0}, {"order": "Mn opposed to U (spins opposed in none of the Mn1–Mn1 pairs at 2.70 Å, none of the Mn2–Mn2 pairs at 2.83 Å, all of the Mn2–U pairs at 3.05 Å, all at 3.52 Å and all at 3.55 Å) (1.5 to 1.8 μB on Mn)", "energy_meV_per_magnetic_atom": 14.3}, {"order": "spins opposed in all of the Mn1–Mn1 pairs at 2.70 Å, half of the Mn2–Mn2 pairs at 2.83 Å, all of the Mn2–U pairs at 3.05 Å, half at 3.52 Å and half at 3.55 Å", "energy_meV_per_magnetic_atom": 21}]}, "ground_state": {"method": "r²SCAN", "program": "dft", "energy_above_hull_meV_per_atom": 0}, "notes_on_the_results": {"notes": ["By their coarse meshes of k-points, the list's energies can be several meV off.", "The magnetic order is undecided, since the lowest states are too close to rank with confidence. One of them has a net moment of 3.0 μB per formula unit, and the values are for another. Spins are parallel out to 2.70 Å, and opposed in all of the Mn2–Mn2 pairs at 2.87 Å and in all of the Mn2–U pairs at 3.04 Å.", "This is the lowest state found from 87 collinear starts. The list's distances and energies, per U or Mn atom, are from rougher runs with fewer k-points, on the structure relaxed from parallel spins. With the two compared states relaxed and with the full k-points, this state lies 17.1 meV per U or Mn atom below the state that parallel spins led to. Some spins of a parallel start turned over by themselves, so there is no relaxed parallel state to compare with. The list leaves out further states, from −6.5 up."]}}